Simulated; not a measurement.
{"formula": "RbPbBr3", "space_group": "Pnma", "property": "orbital make-up of the electronic states", "method": {"name": "r²SCAN+rVV10, with Löwdin's projections of the states", "program": "our DFT code", "known_error": "In our tests on 61 crystals, our DFT code and VASP agreed within 0.05 eV on a centre and 1 point on a share nine times in ten, but another choice of orbitals often changes a share by 10 to 60% of itself, and typically moves a centre by 0.1 eV, or by 0.3 for an early metal's d and 0.7 for a metal's p."}, "notes": ["Our DFT code projects the states on free atoms' orbitals, made orthogonal by Löwdin's method, and our own script averages over energy, so counts and shares are approximate.", "A shell's centre is the mean energy of the middle 80% of its filled states, over all its element's atoms, and its marks are the means around their 10% and 90% points. Its count includes its share of the bonds, so a formally empty shell has one too.", "Energies are from the valence-band top, and states are counted down to −17 eV. A shell may have gaps between its marks, so its centre is a mean and needn't be a level. Weight in a distant band can pull a mark far out, and the centre too.", "The shares of the highest filled and the lowest empty state are means over any states that are degenerate with them. Those within 0.3 eV can differ, since a flatter band nearby can outweigh that state.", "The rest of the states lies in shells that aren't named, such as most elements' outer s, or in no orbital, as between the atoms. Most metals' empty p shells aren't projected on, so their neighbours' counts and shares take in part of that weight.", "These states are calculated without spin–orbit coupling, which would split Br 4p, Pb 6p and Rb 4p.", "The remaining notes are on the crystal's structure and ground state.", "Without spin–orbit coupling, the gap in r²SCAN+rVV10 of a halide of Tl or Pb is typically about 10% too narrow.", "With spin–orbit coupling a gap in r²SCAN+rVV10 is usually too narrow, so it needn't be nearer the real one than the gap without."], "values": {"filled_shells": {"Rb 4p": {"electrons_per_atom": 6.0, "centre_eV": -9.61, "lower_mark_eV": -9.7, "upper_mark_eV": -9.6}, "Pb 6s": {"electrons_per_atom": 2.0, "centre_eV": -6.42, "lower_mark_eV": -7.7, "upper_mark_eV": -0.5}, "Pb 6p": {"electrons_per_atom": 1.4, "centre_eV": null, "lower_mark_eV": null, "upper_mark_eV": -1.7}, "Br 4p": {"electrons_per_atom": 5.5, "centre_eV": -1.61, "lower_mark_eV": -2.9, "upper_mark_eV": -0.7}}, "shares_within_0.3_eV_of_the_valence_band_top_percent": {"Br 4p": 82, "Pb 6s": 16, "Pb 6p": 1, "the rest": 1}, "shares_within_0.3_eV_of_the_conduction_band_bottom_percent": {"Pb 6p": 77, "Br 4p": 11, "the rest": 12}, "shares_of_the_highest_filled_state_percent": {"Br 4p": 81, "Pb 6s": 17, "Pb 6p": 1, "the rest": 1}, "shares_of_the_lowest_empty_state_percent": {"Pb 6p": 80, "Br 4p": 6, "the rest": 14}}, "structure": {"cell": {"a": 9.334, "b": 4.562, "c": 16.263}, "sites": [["Rb", "4c", 0.0933, 0.25, 0.1744], ["Pb", "4c", 0.3312, 0.25, 0.9389], ["Br", "4c", 0.1853, 0.25, 0.7845], ["Br", "4c", 0.343, 0.25, 0.5097], ["Br", "4c", 0.4725, 0.25, 0.1178]], "relaxed_in": "r²SCAN+rVV10", "starting_structure": "a calculated one from the Open Quantum Materials Database"}, "ground_state": {"method": "r²SCAN+rVV10", "program": "our DFT code", "energy_above_hull_meV_per_atom": 2, "magnetic_order": "none"}, "notes_on_the_results": {"notes": ["Part of Pb 6p lies far down, among the s bands, which pull its lower mark down to −13.9 eV, and can pull its centre too, which comes out at −3.69 eV, so neither is given as a value.", "The highest energy at which Rb 4p holds most of the states is −9.50 eV, and the next band begins 2.15 eV above that."]}, "run_times": {"this_property": ["Our DFT code, r²SCAN+rVV10 single point with density of states (20 atoms, 54 k-points, 288-point k-mesh for the density of states): 1.9 min on 16 vCPUs (Intel Xeon)."]}}